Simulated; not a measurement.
{"series": "Ge on As's site in different crystals, at a charge of −1, as a scatterer of heat", "what_changes": "the host, in order of its own conductivity", "about": "These values are gathered from the members' own records, and the series may have further members that aren't given here. A pair of members is compared in the methods that have both. The methods disagree on it if two put it in opposite orders, each by more than any stated margin, and it's otherwise too close to tell if one is within that margin. Signs are counted likewise. A percentage is null where the mean size is within the margin. Agreement between methods doesn't show that they're right.", "quantities": [{"quantity": "the thermal resistivity that 1e20 defects per cm³ add at 300 K, in m K/kW", "methods_and_checks": ["Each value is from VASP's force constants in that method, our T-matrix for one defect, and phono3py's Boltzmann equation, with our own sum over the three lowest branches. HSE06 and PBEsol take part of their force constants from r²SCAN, so the three aren't independent. Scattering by free carriers is left out, and for dopants that give them the measured added resistivity is typically four times r²SCAN's. For other impurities r²SCAN's is typically off by a factor of 1.6, either way. Both missed our pass mark of 1.5. Defects nearly always lower the conductivity, so the tally of signs says little here."], "members": [{"member": "InAs", "r²SCAN": 4.49, "HSE06": 3.67, "PBEsol": 6.05}, {"member": "GaAs", "r²SCAN": 1.61, "HSE06": 1.52, "PBEsol": 2.07}, {"member": "AlAs", "r²SCAN": 2.09, "HSE06": 2.11, "PBEsol": 2.4}, {"member": "BAs", "r²SCAN": 0.437, "HSE06": 0.482, "PBEsol": 0.502}], "agreement": {"all methods": {"on_each_member's_sign": {"agree": 4, "disagree": 0}, "on_each_pair's_order": {"agree": 6, "disagree": 0}}, "HSE06 against r²SCAN": {"on_each_member's_sign": {"agree": 4, "disagree": 0}, "on_each_pair's_order": {"agree": 6, "disagree": 0}, "mean_difference": -0.211, "mean_absolute_difference_as_percent_of_the_mean_size": 11.3, "mean_absolute_difference_in_changes_between_members_as_percent_of_their_mean_size": 21.4}, "PBEsol against r²SCAN": {"on_each_member's_sign": {"agree": 4, "disagree": 0}, "on_each_pair's_order": {"agree": 6, "disagree": 0}, "mean_difference": 0.599, "mean_absolute_difference_as_percent_of_the_mean_size": 27.8, "mean_absolute_difference_in_changes_between_members_as_percent_of_their_mean_size": 36.7}}}, {"quantity": "the fall in the conductivity, as a mean over directions, at 300 K with 1e20 defects per cm³, in per cent", "methods_and_checks": ["Each value is from VASP's force constants in that method, our T-matrix for one defect, and phono3py's Boltzmann equation, with our own sum over the three lowest branches. HSE06 and PBEsol take part of their force constants from r²SCAN, so the three aren't independent. Scattering by free carriers is left out, and for dopants that give them the measured added resistivity is typically four times r²SCAN's. For other impurities r²SCAN's is typically off by a factor of 1.6, either way. Both missed our pass mark of 1.5. Defects nearly always lower the conductivity, so the tally of signs says little here."], "members": [{"member": "InAs", "r²SCAN": 10.2, "HSE06": 9.4, "PBEsol": 11.5}, {"member": "GaAs", "r²SCAN": 6.5, "HSE06": 6.7, "PBEsol": 7.1}, {"member": "AlAs", "r²SCAN": 17.3, "HSE06": 17.4, "PBEsol": 14.5}, {"member": "BAs", "r²SCAN": 38.7, "HSE06": 43.8, "PBEsol": 38.5}], "agreement": {"margin": 1.0, "all methods": {"on_each_member's_sign": {"agree": 4, "disagree": 0}, "on_each_pair's_order": {"agree": 6, "disagree": 0}}, "HSE06 against r²SCAN": {"on_each_member's_sign": {"agree": 4, "disagree": 0}, "on_each_pair's_order": {"agree": 6, "disagree": 0}, "mean_difference": 1.15, "mean_absolute_difference_as_percent_of_the_mean_size": 8.5, "mean_absolute_difference_in_changes_between_members_as_percent_of_their_mean_size": 17.2}, "PBEsol against r²SCAN": {"on_each_member's_sign": {"agree": 4, "disagree": 0}, "on_each_pair's_order": {"agree": 6, "disagree": 0}, "mean_difference": -0.275, "mean_absolute_difference_as_percent_of_the_mean_size": 6.7, "mean_absolute_difference_in_changes_between_members_as_percent_of_their_mean_size": 12.6}}}, {"quantity": "the guest's mean stiffness against being moved alone, as a change in per cent from that of the atom that it replaces", "methods_and_checks": ["Each value is from VASP's force constants in that method, our T-matrix for one defect, and phono3py's Boltzmann equation, with our own sum over the three lowest branches. HSE06 and PBEsol take part of their force constants from r²SCAN, so the three aren't independent. Scattering by free carriers is left out, and for dopants that give them the measured added resistivity is typically four times r²SCAN's. For other impurities r²SCAN's is typically off by a factor of 1.6, either way. Both missed our pass mark of 1.5."], "members": [{"member": "InAs", "r²SCAN": 9.0, "HSE06": 9.0, "PBEsol": 8.0}, {"member": "GaAs", "r²SCAN": 10.0, "HSE06": 8.0, "PBEsol": 8.0}, {"member": "AlAs", "r²SCAN": 9.0, "HSE06": 8.0, "PBEsol": 8.0}, {"member": "BAs", "r²SCAN": -5.0, "HSE06": -7.0, "PBEsol": -7.0}], "agreement": {"margin": 2.0, "all methods": {"on_each_member's_sign": {"agree": 4, "disagree": 0}, "on_each_pair's_order": {"agree": 3, "disagree": 0, "too_close_to_tell": 3}}, "HSE06 against r²SCAN": {"on_each_member's_sign": {"agree": 4, "disagree": 0}, "on_each_pair's_order": {"agree": 3, "disagree": 0, "too_close_to_tell": 3}, "mean_difference": -1.25, "mean_absolute_difference_as_percent_of_the_mean_size": 15.2, "mean_absolute_difference_in_changes_between_members_as_percent_of_their_mean_size": 15.6}, "PBEsol against r²SCAN": {"on_each_member's_sign": {"agree": 4, "disagree": 0}, "on_each_pair's_order": {"agree": 3, "disagree": 0, "too_close_to_tell": 3}, "mean_difference": -1.5, "mean_absolute_difference_as_percent_of_the_mean_size": 18.2, "mean_absolute_difference_in_changes_between_members_as_percent_of_their_mean_size": 8.9}}}]}